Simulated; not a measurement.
{"series": "Permittivity and gap: anatase TiO₂ with n times 1 La for Ti and 1 P for Ti, in the lowest arrangement found, stress-free", "what_changes": "the share", "about": "These values are gathered from the members' own records, and the series may have further members that aren't given here. A pair of members is compared in the methods that have both. The methods disagree on it if two put it in opposite orders, each by more than any stated margin, and it's otherwise too close to tell if one is within that margin. Signs are counted likewise. A percentage is null where the mean size is within the margin. Agreement between methods doesn't show that they're right.", "quantities": [{"quantity": "1000 over the mean static permittivity", "methods_and_checks": [{"for": ["n = 0"], "about": "DFT in VASP at 0 K, in small ordered cells, from structures that the learned potential PET-MAD proposed. Each functional has its own relaxations. A ferroelectric cell's permittivity is that of one frozen domain. So a dopant or strain that makes it more polar can lower it here, and yet raise it at room temperature, by bringing the Curie point nearer. No such permittivity has a check against measurements. Of the checks against measurements that bear on such cells, r²SCAN+rVV10 passed 1 and missed 2, as the members' records say."}, {"for": ["n = 1 in 16 formula units, Ti₁₄LaPO₃₂", "n = 1 in 8 formula units, Ti₆LaPO₁₆"], "about": "DFT in VASP at 0 K, in small ordered cells, from structures that the learned potential PET-MAD proposed. Each functional has its own relaxations. A ferroelectric cell's permittivity is that of one frozen domain. So a dopant or strain that makes it more polar can lower it here, and yet raise it at room temperature, by bringing the Curie point nearer. No such permittivity has a check against measurements. Of the checks against measurements that bear on such cells, r²SCAN+rVV10 passed 1 and missed 3, as the members' records say. It missed the check of changes with doping and alloying. A doped cell is one arrangement in one shape of cell, either of which can decide the sign of a change."}], "members": [{"member": "n = 0", "r²SCAN+rVV10": 21.0, "PBEsol": 19.3, "LDA": 22.4}, {"member": "n = 1 in 16 formula units, Ti₁₄LaPO₃₂", "note": "As the cell repeats, its added La and P atoms form endless rows of sites under 4 Å apart. By formal charges, its ions' shifts give a polarisation in µC/cm² of 7.2 in r²SCAN+rVV10, 6 in PBEsol and 7 in the LDA. Its own record lists a doubt.", "r²SCAN+rVV10": 25.6, "PBEsol": 23.0, "LDA": 27.1}, {"member": "n = 1 in 8 formula units, Ti₆LaPO₁₆", "note": "By formal charges, its ions' shifts give a polarisation in µC/cm² of 62.8 in r²SCAN+rVV10, 66.2 in PBEsol and 63.2 in the LDA. The anatase cell ends in another form in PBEsol than in the LDA, so their values are for different structures, in which some distances differ by about 0.5 Å or more, even at one volume. Its own record lists a doubt.", "r²SCAN+rVV10": 35.7, "PBEsol": 42.5, "LDA": 39.0}], "agreement": {"margin": 0.5, "all methods": {"on_each_member's_sign": {"agree": 3, "disagree": 0}, "on_each_pair's_order": {"agree": 3, "disagree": 0}}, "PBEsol against r²SCAN+rVV10": {"on_each_member's_sign": {"agree": 3, "disagree": 0}, "on_each_pair's_order": {"agree": 3, "disagree": 0}, "mean_difference": 0.833, "mean_absolute_difference_as_percent_of_the_mean_size": 13.5, "mean_absolute_difference_in_changes_between_members_as_percent_of_their_mean_size": 63.9}, "LDA against r²SCAN+rVV10": {"on_each_member's_sign": {"agree": 3, "disagree": 0}, "on_each_pair's_order": {"agree": 3, "disagree": 0}, "mean_difference": 2.07, "mean_absolute_difference_as_percent_of_the_mean_size": 7.5, "mean_absolute_difference_in_changes_between_members_as_percent_of_their_mean_size": 12.9}}}, {"quantity": "the permittivity between fields of ±1 MV/cm along the most polarisable axis", "methods_and_checks": [{"for": ["n = 0"], "about": "DFT in VASP at 0 K, in small ordered cells, from structures that the learned potential PET-MAD proposed. Each functional has its own relaxations. Of the checks against measurements that bear on such cells, r²SCAN+rVV10 passed none and missed 1, as the members' records say."}, {"for": ["n = 1 in 16 formula units, Ti₁₄LaPO₃₂", "n = 1 in 8 formula units, Ti₆LaPO₁₆"], "about": "DFT in VASP at 0 K, in small ordered cells, from structures that the learned potential PET-MAD proposed. Each functional has its own relaxations. Of the checks against measurements that bear on such cells, r²SCAN+rVV10 passed none and missed 1, as the members' records say. A doped cell is one arrangement in one shape of cell, either of which can decide the sign of a change."}], "members": [{"member": "n = 0", "r²SCAN+rVV10": 57.3, "PBEsol": 62.6, "LDA": 53.1}, {"member": "n = 1 in 16 formula units, Ti₁₄LaPO₃₂", "note": "As the cell repeats, its added La and P atoms form endless rows of sites under 4 Å apart. Its own record lists a doubt.", "r²SCAN+rVV10": 50.4, "PBEsol": 55.0, "LDA": 46.0}, {"member": "n = 1 in 8 formula units, Ti₆LaPO₁₆", "note": "The anatase cell ends in another form in PBEsol than in the LDA, so their values are for different structures, in which some distances differ by about 0.5 Å or more, even at one volume. Its own record lists a doubt.", "r²SCAN+rVV10": 37.8, "PBEsol": 27.2, "LDA": 31.2}], "agreement": {"margin": 1.6, "all methods": {"on_each_member's_sign": {"agree": 3, "disagree": 0}, "on_each_pair's_order": {"agree": 3, "disagree": 0}}, "PBEsol against r²SCAN+rVV10": {"on_each_member's_sign": {"agree": 3, "disagree": 0}, "on_each_pair's_order": {"agree": 3, "disagree": 0}, "mean_difference": -0.233, "mean_absolute_difference_as_percent_of_the_mean_size": 14.1, "mean_absolute_difference_in_changes_between_members_as_percent_of_their_mean_size": 81.5}, "LDA against r²SCAN+rVV10": {"on_each_member's_sign": {"agree": 3, "disagree": 0}, "on_each_pair's_order": {"agree": 3, "disagree": 0}, "mean_difference": -5.07, "mean_absolute_difference_as_percent_of_the_mean_size": 10.4, "mean_absolute_difference_in_changes_between_members_as_percent_of_their_mean_size": 12.3}}}, {"quantity": "the gap, in eV", "methods_and_checks": [{"for": ["n = 0"], "about": "DFT in VASP at 0 K, in small ordered cells, from structures that the learned potential PET-MAD proposed. Each functional has its own relaxations, but for the hybrids and any G₀W₀, which are on the r²SCAN+rVV10 structures. Of the checks against measurements that bear on such cells, HSE06 passed 1 and missed none, as the members' records say."}, {"for": ["n = 1 in 16 formula units, Ti₁₄LaPO₃₂", "n = 1 in 8 formula units, Ti₆LaPO₁₆"], "about": "DFT in VASP at 0 K, in small ordered cells, from structures that the learned potential PET-MAD proposed. Each functional has its own relaxations, but for the hybrids and any G₀W₀, which are on the r²SCAN+rVV10 structures. Of the checks against measurements that bear on such cells, HSE06 passed 1 and missed none, as the members' records say. A doped cell is one arrangement in one shape of cell, either of which can decide the sign of a change."}], "members": [{"member": "n = 0", "r²SCAN+rVV10": 2.55, "PBEsol": 2.14, "LDA": 2.11, "HSE06": 3.69, "dielectric-dependent hybrid": 3.5, "G₀W₀": 3.91}, {"member": "n = 1 in 16 formula units, Ti₁₄LaPO₃₂", "note": "As the cell repeats, its added La and P atoms form endless rows of sites under 4 Å apart. Its own record lists a doubt.", "r²SCAN+rVV10": 2.45, "PBEsol": 2.05, "LDA": 2.03, "HSE06": 3.6, "dielectric-dependent hybrid": 3.58}, {"member": "n = 1 in 8 formula units, Ti₆LaPO₁₆", "note": "The anatase cell ends in another form in PBEsol than in the LDA, so their values are for different structures, in which some distances differ by about 0.5 Å or more, even at one volume. Its own record lists a doubt.", "r²SCAN+rVV10": 2.72, "PBEsol": 2.56, "LDA": 2.3, "HSE06": 3.87, "dielectric-dependent hybrid": 4.16}], "agreement": {"margin": 0.02, "all methods": {"on_each_member's_sign": {"agree": 3, "disagree": 0}, "on_each_pair's_order": {"agree": 2, "disagree": 1}}, "PBEsol against r²SCAN+rVV10": {"on_each_member's_sign": {"agree": 3, "disagree": 0}, "on_each_pair's_order": {"agree": 3, "disagree": 0}, "mean_difference": -0.323, "mean_absolute_difference_as_percent_of_the_mean_size": 12.6, "mean_absolute_difference_in_changes_between_members_as_percent_of_their_mean_size": 92.6}, "LDA against r²SCAN+rVV10": {"on_each_member's_sign": {"agree": 3, "disagree": 0}, "on_each_pair's_order": {"agree": 3, "disagree": 0}, "mean_difference": -0.427, "mean_absolute_difference_as_percent_of_the_mean_size": 16.6, "mean_absolute_difference_in_changes_between_members_as_percent_of_their_mean_size": 7.4}, "HSE06 against r²SCAN+rVV10": {"on_each_member's_sign": {"agree": 3, "disagree": 0}, "on_each_pair's_order": {"agree": 3, "disagree": 0}, "mean_difference": 1.15, "mean_absolute_difference_as_percent_of_the_mean_size": 44.6, "mean_absolute_difference_in_changes_between_members_as_percent_of_their_mean_size": 3.7}, "dielectric-dependent hybrid against r²SCAN+rVV10": {"on_each_member's_sign": {"agree": 3, "disagree": 0}, "on_each_pair's_order": {"agree": 2, "disagree": 1}, "mean_difference": 1.17, "mean_absolute_difference_as_percent_of_the_mean_size": 45.6, "mean_absolute_difference_in_changes_between_members_as_percent_of_their_mean_size": 181.5}}}]}